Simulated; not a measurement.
{"formula": "SrPd5In7", "space_group": "Imm2", "property": "orbital make-up of the electronic states", "method": {"name": "r²SCAN, with Löwdin's projections of the states", "program": "our DFT code", "known_error": "In our tests on 61 crystals, our DFT code and VASP agreed within 0.05 eV on a centre and 1 point on a share nine times in ten, but another choice of orbitals often changes a share by 10 to 60% of itself, and typically moves a centre by 0.1 eV, or by 0.3 for an early metal's d and 0.7 for a metal's p."}, "notes": ["Our DFT code projects the states on free atoms' orbitals, made orthogonal by Löwdin's method, and our own script averages over energy, so counts and shares are approximate.", "A shell's centre is the mean energy of the middle 80% of its filled states, over all its element's atoms, and its marks are the means around their 10% and 90% points. Its count includes its share of the bonds, so a formally empty shell has one too.", "Energies are from the Fermi level, and states are counted down to −12 eV, or −17 for In 5s and In 5p. A shell may have gaps between its marks, so its centre is a mean and needn't be a level. Weight in a distant band can pull a mark far out, and the centre too.", "Densities of states are of both spins, and are converged to about 5%, except beside narrow peaks and in dips. Those at the Fermi level are averaged over about 0.1 eV, so beside a steep edge they take in its tail.", "The rest of the states lies in shells that aren't named, such as most elements' outer s, or in no orbital, as between the atoms. Most metals' empty p shells aren't projected on, so their neighbours' counts and shares take in part of that weight.", "The empty d shell of Sr is projected on for the shares, and not for the counts.", "The d shell of Sr is wide enough to take in part of the neighbours' states, so its weight at the Fermi level can be too high.", "These states are calculated without spin–orbit coupling, which would split In 5p."], "structure": {"cell": {"a": 5.744, "b": 9.719, "c": 9.419}, "sites": [["Sr", "2a", 0, 0, 0], ["Pd", "2b", 0, 0.5, 0.2706], ["Pd", "8e", 0.2463, 0.2609, 0.7478], ["In", "2a", 0, 0, 0.3539], ["In", "2a", 0, 0, 0.6626], ["In", "2b", 0, 0.5, 0.7356], ["In", "4d", 0, 0.3013, 0.4862], ["In", "4d", 0, 0.3433, 0.0188]], "relaxed_in": "r²SCAN", "starting_structure": "a calculated one from the Alexandria database"}, "values": {"filled_shells": {"Pd 4d": {"electrons_per_atom": 9.4, "centre_eV": -2.98, "lower_mark_eV": -4.5, "upper_mark_eV": -1.6}, "In 5s": {"electrons_per_atom": 1.1, "centre_eV": -5.65, "lower_mark_eV": -8.6, "upper_mark_eV": -1.4}, "In 5p": {"electrons_per_atom": 2.1, "centre_eV": -3.22, "lower_mark_eV": -7.2, "upper_mark_eV": -0.4}}, "states_at_the_fermi_level_per_eV_per_atom": 0.44, "mean_states_per_eV_per_atom_in_ranges_from_the_fermi_level": {"−1.5 to 0 eV": 0.46, "−0.3 to 0 eV": 0.51, "0 to 0.3 eV": 0.31, "0 to 1.5 eV": 0.31}, "shares_at_the_fermi_level_percent": {"In 5p": 51, "Pd 4d": 27, "In 5s": 8, "Sr 4d": 8, "the rest": 6}, "states_at_the_fermi_level_per_eV_per_atom_of_its_element": {"Sr 4d": 0.43, "Pd 4d": 0.31, "In 5s": 0.066, "In 5p": 0.42}}, "ground_state": {"method": "r²SCAN", "program": "our DFT code", "energy_above_hull_meV_per_atom": 64, "magnetic_order": "none"}, "notes_on_the_results": {"notes": ["Within 1.5 eV of the Fermi level the density of states, per eV and atom and averaged over about 0.1 eV, is highest (0.54) at −0.55 eV. Within 1.5 eV of the Fermi level it is lowest (0.25) at the upper end of that range."]}, "run_times": {"this_property": ["Our DFT code, r²SCAN single point with density of states, 2 runs (13 atoms, 7×7×7 k-mesh, 13×13×13 k-mesh for the density of states): 83 to 90 s each on 16 vCPUs (AMD EPYC).", "Of these, the runs added for the analysis of the shells (methods run: r²SCAN) used 22 vCPU-minutes.", "Of these, the runs added for the analysis of the Fermi level (methods run: r²SCAN) used 24 vCPU-minutes.", "A calculation may also rest on runs that weren't added for it."]}}